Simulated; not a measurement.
{"formula": "LaSc(BO3)2", "space_group": "R-3", "property": "phonon spectrum", "method": {"name": "harmonic phonons by finite displacements in r²SCAN", "program": "Our DFT code for the forces and phonopy 4.13 for the interpolation, with our own scripts for the force constants and sums", "known_error": "In our tests of r²SCAN, 11 of 136 crystals with a measured structure had an imaginary mode, and in 7 crystals whose lowest mode was at 20i to 73i cm⁻¹, VASP's lay within 9 cm⁻¹ of it."}, "notes": ["The force constants are from frozen waves at 8 distinct wavevectors, on a superlattice that is at least 15 Å across.", "The LO–TO splitting is from Born charges and ε∞ found by perturbation theory in our DFT code with r²SCAN.", "The optical frequencies at Γ are without the shift of the longitudinal modes.", "The zone's boundary is listed only where a wave doubles the cell.", "The dispersion's lines are in the reciprocal axes of the conventional cell, and run from Γ up to the wave that doubles the primitive cell. A point with * is interpolated, which is least sure for the lowest branches, and can make a real mode imaginary. At ζ = 0 the longitudinal modes have their shift for that direction.", "A negative frequency is an imaginary one.", "Wavevectors q are in the reciprocal axes of the conventional cell.", "The remaining notes are on the crystal's structure and ground state.", "The gap in r²SCAN is typically 20 to 30% too narrow, by our tests."], "caution": "Some of these results are doubtful; see the notes after them.", "values": {"has_imaginary_modes": true, "most_imaginary_frequency_cm-1": -46, "most_imaginary_at": "q = (0, 1/2, 1)", "highest_frequency_cm-1": 1372, "optical_frequencies_at_gamma_cm-1": [91, 91, 110, 189, 189, 222, 222, 230, 266, 326, 326, 348, 351, 351, 431, 610, 610, 618, 618, 725, 751, 947, 954, 1223, 1223, 1242, 1242], "highest_longitudinal_frequency_at_gamma_cm-1": 1372, "frequencies_at_zone_boundary_cm-1": {"q = (0, 1/2, 1)": [-46, 72, 95, 126, 136, 174, 188, 199, 243, 245, 258, 281, 322, 332, 342, 366, 373, 396, 592, 603, 615, 643, 735, 738, 950, 950, 1242, 1247, 1255, 1346], "q = (1/2, 0, 1/2)": [53, 61, 106, 110, 155, 186, 200, 208, 227, 246, 256, 282, 308, 314, 349, 356, 384, 387, 594, 600, 626, 640, 735, 736, 949, 949, 1240, 1248, 1286, 1330], "q = (0, 0, 3/2)": [67, 67, 99, 99, 143, 160, 160, 165, 193, 252, 252, 276, 313, 313, 351, 351, 427, 465, 614, 614, 615, 615, 761, 778, 949, 955, 1232, 1232, 1233, 1233]}, "dispersion_cm-1": {"(ζ, 0, 0)": {"ζ = 0": [0, 0, 0, 91, 110, 125, 189, 189, 222, 225, 230, 266, 326, 348, 351, 351, 431, 463, 610, 618, 618, 619, 725, 751, 947, 954, 1223, 1242, 1242, 1372], "ζ = 3/4": [44, 77, 86, 104, 133, 170, 182, 196, 213, 240, 263, 273, 319, 338, 342, 347, 405, 418, 603, 608, 622, 630, 744, 750, 948, 951, 1235, 1241, 1264, 1295], "ζ = 3/2": [-46, 72, 95, 126, 136, 174, 188, 199, 243, 245, 258, 281, 322, 332, 342, 366, 373, 396, 592, 603, 615, 643, 735, 738, 950, 950, 1242, 1247, 1255, 1346]}, "(ζ, ζ, 0)": {"ζ = 0": [0, 0, 0, 91, 110, 125, 189, 189, 222, 225, 230, 266, 326, 348, 351, 351, 431, 463, 610, 618, 618, 619, 725, 751, 947, 954, 1223, 1242, 1242, 1372], "ζ = 1/3*": [59, 76, 102, 124, 146, 172, 205, 230, 237, 253, 257, 263, 320, 326, 333, 350, 373, 388, 596, 608, 626, 627, 735, 735, 949, 949, 1242, 1251, 1280, 1334], "ζ = 1/2": [-46, 72, 95, 126, 136, 174, 188, 199, 243, 245, 258, 281, 322, 332, 342, 366, 373, 396, 592, 603, 615, 643, 735, 738, 950, 950, 1242, 1247, 1255, 1346]}, "(0, 0, ζ)": {"ζ = 0": [0, 0, 0, 91, 91, 148, 189, 189, 222, 222, 230, 290, 326, 326, 351, 351, 431, 467, 610, 610, 618, 618, 751, 786, 950, 954, 1223, 1223, 1242, 1242], "ζ = 3/4*": [45, 45, 91, 92, 92, 157, 174, 174, 218, 239, 239, 283, 319, 319, 352, 352, 429, 466, 611, 611, 618, 618, 755, 783, 949, 955, 1225, 1225, 1240, 1240], "ζ = 3/2": [67, 67, 99, 99, 143, 160, 160, 165, 193, 252, 252, 276, 313, 313, 351, 351, 427, 465, 614, 614, 615, 615, 761, 778, 949, 955, 1232, 1232, 1233, 1233]}}, "density_of_states": {"bin_width_cm-1": 100, "percent_of_modes": [10, 14, 16, 17, 3, 2, 11, 7, 0, 7, 0, 0, 10, 3], "percent_imaginary": 0.2}, "mean_frequency_cm-1": null, "zero_point_energy_meV_per_atom": null, "vibrational_entropy_J_per_K_mol_atoms": null, "isochoric_heat_capacity_J_per_K_mol_atoms": null}, "structure": {"cell": {"a": 4.978, "c": 16.524}, "sites": [["La", "3a", 0, 0, 0], ["Sc", "3b", 0, 0, 0.5], ["B", "6c", 0, 0, 0.2413], ["O", "18f", 0.0379, 0.4145, 0.9101]], "relaxed_in": "r²SCAN", "starting_structure": "a calculated one, made by putting other elements into a structure from the Materials Project or the Crystallography Open Database and relaxing it with the learned potential PET-OMat"}, "ground_state": {"method": "r²SCAN", "program": "our DFT code", "energy_above_hull_meV_per_atom": 16, "magnetic_order": "none"}, "notes_on_the_results": {"notes": ["There are imaginary modes at 1 of the 8 wavevectors that were calculated. The lowest calculated mode is 46i cm⁻¹ at q = (0, 1/2, 1). It has 57% of its kinetic energy on La and 32% on O, and moves the atoms mostly perpendicular to c. O moves furthest. So the crystal would distort at 0 K, unless zero-point motion prevents it. Heat can make such a structure stable, which harmonic phonons can't show.", "The sums over the modes don't count as values, since they need every mode to be real. With every imaginary mode, which is 0.2% of all, taken as a real one of the same size, the sums over the zone give a mean frequency of 503 cm⁻¹, a zero-point energy of 93.5 meV per atom, and at 298 K an entropy of 17.6 and a heat capacity of 16.2 J/(K·mol of atoms). The lowest gap in the spectrum runs from 290 to 306 cm⁻¹."]}, "run_times": {"this_property": ["Our DFT code, r²SCAN single point, 51 runs: from 8 s (10 atoms, 128 k-points) to 30 s (20 atoms, 64 k-points) on 4 vCPUs (AMD EPYC), summing to 20 min.", "Our DFT code, r²SCAN single point, 60 runs (40 atoms, 32 k-points): 16 to 28 s each on 16 vCPUs (AMD EPYC), summing to 20 min.", "Our DFT code, r²SCAN DFPT permittivity and Born charges with their ground state (10 atoms, 81 k-points, further k-points of its own for the field's response): 7 s on 16 vCPUs (AMD EPYC).", "phonopy, phonon spectrum and thermal properties from given force constants (10 atoms): 4 s on 4 vCPUs (AMD EPYC).", "phonopy, phonon density of states from given force constants (10 atoms): 4 s on 4 vCPUs (AMD EPYC).", "phonopy, phonon dispersion from given force constants (10 atoms): 2 s on 4 vCPUs (AMD EPYC).", "Together these used 6.8 vCPU-hours."]}}